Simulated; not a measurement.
{"formula": "K2InCl5·H2O", "space_group": "Pnma", "property": "spin–orbit splittings at the band edges", "method": {"name": "r²SCAN with spin–orbit coupling", "program": "dft", "known_error": "In our tests on 11 semiconductors with no atom heavier than tellurium, r²SCAN's split-off energies were typically 5% under the measured ones (in Carrier and Wei, arXiv:cond-mat/0403409), while its gaps are usually too narrow, and its spin splittings have had only one test against measurement (Sakano et al., arXiv:1205.3005)."}, "notes": ["The bands, and so the gap, were made self-consistent with spin–orbit coupling, with no atom moved.", "The crystal has an inversion, which with time reversal keeps every level twofold, so no band's spins are split.", "The remaining notes are on the crystal's structure and ground state.", "The gap in r²SCAN is typically 20 to 30% too narrow, by our tests."], "values": {"r²SCAN_gap_without_the_coupling_eV": 4.26, "r²SCAN_gap_with_the_coupling_eV": 4.26, "valence_top_at": "Γ", "conduction_bottom_at": "Γ", "valence_spin_splitting_meV": 0, "valence_spin_splitting_coefficient_α_eV_Å": 0, "conduction_spin_splitting_meV": 0, "conduction_spin_splitting_coefficient_α_eV_Å": 0}, "structure": {"cell": {"a": 14.017, "b": 9.55, "c": 7.54}, "sites": [["K", "8d", 0.1522, 0.002, 0.1205], ["In", "4c", 0.3906, 0.25, 0.1911], ["O", "4c", 0.0223, 0.25, 0.4655], ["H", "8d", 0.0424, 0.1677, 0.5333], ["Cl", "4c", 0.2439, 0.25, 0.3782], ["Cl", "4c", 0.2935, 0.25, 0.9108], ["Cl", "4c", 0.4939, 0.25, 0.4662], ["Cl", "8d", 0.1033, 0.4876, 0.6945]], "relaxed_in": "r²SCAN", "starting_structure": "a measured one from the Crystallography Open Database"}, "ground_state": {"method": "r²SCAN", "program": "dft", "energy_above_hull_meV_per_atom": 0, "magnetic_order": "none"}, "notes_on_the_results": {"notes": ["Without the coupling, neither edge is a threefold level that lies clear of the other bands, so no split-off energy is given."]}, "run_times": {"this_property": ["r²SCAN+SOC single point with band energies (44 atoms, 12 k-points, with a search for the band edges over many further k-points): 50 s on 16 vCPUs (AMD EPYC)."]}}